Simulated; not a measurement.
{"formula": "Li3VO4·6H2O", "space_group": "R3", "property": "Seebeck coefficient against doping and temperature", "of": {"carriers": "electrons"}, "method": {"name": "Boltzmann equation at a constant relaxation time, on HSE06's bands with spin–orbit coupling, as our own script fitted them to its levels and r²SCAN's", "program": "The DFT code and BoltzTraP2 26.3.1", "known_error": "In our only tests with gaps over 1 eV in r²SCAN, on three oxides and TiCoSb, whose gaps reach 2.2 eV, it fell short of all 14 measured coefficients, typically by a third."}, "notes": ["BoltzTraP2 interpolated the bands from 32 k-points that symmetry leaves distinct, and misses further points near the edges by about 2 meV.", "Each mass is that of one parabolic band with as many electrons and the same conductivity or Seebeck coefficient.", "The values without an axis are for grains of all orientations side by side.", "While one sign of carrier conducts, the coefficient depends on how the relaxation time changes with energy, and not on its length. The second set of values has scattering in proportion to the density of states, which in doped crystals missed measurements by more, nearly always falling short, and sometimes had the wrong sign.", "Doping only moves the Fermi level in the static crystal's bands, which is crude at 10²¹ per cm³. Phonon drag and polarons are left out, and whether the crystal can be so doped or so heated isn't calculated.", "The remaining notes are on the crystal's structure and ground state.", "In a chromate or an alkali metal's vanadate, the gap in r²SCAN can be too wide, as four were by 15 to 23% in our tests."], "caution": "Some of these results are doubtful; see the notes after them.", "structure": {"cell": {"a": 9.581, "c": 8.663}, "sites": [["Li", "9b", 0.0385, 0.8146, 0], ["V", "3a", 0, 0, 0.564], ["O", "3a", 0, 0, 0.3662], ["O", "9b", 0.0102, 0.7609, 0.2242], ["O", "9b", 0.1646, 0.4624, 0.6022], ["O", "9b", 0.1822, 0.0344, 0.6323], ["H", "9b", 0.0017, 0.8491, 0.2767], ["H", "9b", 0.0854, 0.3462, 0.618], ["H", "9b", 0.1191, 0.781, 0.2553], ["H", "9b", 0.1726, 0.4724, 0.4873]], "relaxed_in": "r²SCAN", "starting_structure": "a calculated one from the Materials Project"}, "values": {"net_doping_per_cm3": [1e+18, 1e+19, 1e+20, 1e+21], "seebeck_coefficient_microvolt_per_K": {"300 K": [-794, -595, -397, -198], "600 K": [-822, -624, -425, -223], "900 K": [-830, -631, -432, -230]}, "seebeck_coefficient_with_scattering_by_density_of_states_microvolt_per_K": {"300 K": [-744, -546, -348, -154], "600 K": [-798, -599, -401, -200], "900 K": [-815, -616, -418, -215]}, "seebeck_coefficient_by_axis_microvolt_per_K": {"a": {"300 K": [-800, -601, -403, -204], "600 K": [-826, -627, -429, -226], "900 K": [-832, -634, -435, -232]}, "c": {"300 K": [-782, -584, -386, -187], "600 K": [-815, -616, -417, -215], "900 K": [-824, -626, -427, -225]}}, "conductivity_over_relaxation_time_1e18_per_ohm_m_s": {"300 K": [0.0018, 0.018, 0.18, 1.6], "600 K": [0.00093, 0.0093, 0.092, 0.85], "900 K": [0.00061, 0.0061, 0.06, 0.56]}, "conductivity_over_relaxation_time_by_axis_1e18_per_ohm_m_s": {"a": {"300 K": [0.0017, 0.017, 0.17, 1.6], "600 K": [0.00092, 0.0092, 0.092, 0.86], "900 K": [0.00061, 0.0061, 0.061, 0.57]}, "c": {"300 K": [0.002, 0.02, 0.19, 1.7], "600 K": [0.00093, 0.0093, 0.092, 0.85], "900 K": [0.00059, 0.0059, 0.059, 0.55]}}, "fermi_level_above_the_conduction_band_bottom_eV": {"300 K": [-0.19, -0.13, -0.07, -0.01], "600 K": [-0.43, -0.31, -0.19, -0.07], "900 K": [-0.68, -0.5, -0.32, -0.14]}, "conductivity_mass_in_electron_masses": {"300 K": [16, 16, 16, 17], "600 K": [30, 30, 31, 33], "900 K": [46, 46, 47, 50]}, "seebeck_mass_in_electron_masses": {"300 K": [10, 10, 10, 9.5], "600 K": [6.4, 6.4, 6.3, 5.8], "900 K": [4.5, 4.5, 4.5, 4.1]}, "highest_power_factor_over_relaxation_time_1e10_W_per_m_K2_s": {"300 K": 6.4, "600 K": 4.2, "900 K": 3.0}, "doping_at_that_power_factor_per_cm3": {"300 K": 1e+21, "600 K": 1e+21, "900 K": 1e+21}, "seebeck_coefficient_at_that_power_factor_microvolt_per_K": {"300 K": -198, "600 K": -223, "900 K": -230}, "gap_of_these_bands_eV": 5.77}, "ground_state": {"method": "r²SCAN", "program": "dft", "energy_above_hull_meV_per_atom": 5, "magnetic_order": "none"}, "notes_on_the_results": {"notes": ["The electrons are so heavy that they may hop rather than move in bands, which the calculation assumes.", "The bands are r²SCAN's, corrected by a fit to HSE06's own levels at 36 k-points. Near the edges the fit misses a point that is left out of it by about 1 meV, on average.", "The bands have a gap of 5.77 eV, against a gap of 4.52 eV in r²SCAN with spin–orbit coupling.", "Within 0.3 eV of their bottom, the conduction bands have minima at the zone-boundary point k = (0, 1, 0.5) (one valley, shared by 2 bands). Here k is in the reciprocal axes of the conventional cell. Valleys with a barrier of under 15 meV between them count as one.", "The highest power factor is sought among the dopings of 10¹⁷ to 10²¹ per cm³ that give the coefficient the carriers' own sign, and leave the Fermi level within 0.5 eV of the gap. At 300, 600 and 900 K it is still rising at one of those limits."]}, "run_times": {"this_property": ["r²SCAN+SOC single point with band energies, 4 runs (26 atoms, 54 k-points): from 14 s (bands at 6 k-points) to 30 s (bands at 40 k-points) on 16 vCPUs (Intel Xeon), summing to 84 s.", "Gaussian-process model of a hybrid's correction to the bands, 3 runs: 1 to 2 s each on 4 vCPUs (AMD EPYC), summing to 5 s.", "HSE06+SOC single point with band energies, 2 runs (26 atoms, 3×3×3 k-mesh, light settings): 4.0 min (bands at 18 k-points) and 4.8 min (bands at 12 k-points) on 16 vCPUs.", "BoltzTraP2, band interpolation and Boltzmann transport (26 atoms, 16 bands, 32 irreducible k-points): 5 s on 4 vCPUs (AMD EPYC).", "BoltzTraP2, band interpolation and search for valleys (26 atoms, 16 bands, 32 irreducible k-points): 3 s on 4 vCPUs (AMD EPYC).", "Together these used 2.7 vCPU-hours."]}}